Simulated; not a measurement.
{"formula": "K2InCrF6", "space_group": "Pmmn", "property": "magnetic ordering temperature, exchange couplings and magnons", "method": {"name": "r²SCAN+U (U = 1 eV on Cr) fit to collinear orders' energies, with a classical Monte Carlo", "program": "The DFT code and UppASD 6.0.2", "known_error": "On oxides and fluorides with a U it was mostly too low, and came within a quarter of the measured ordering temperature for 7 of 9 in our first test but only 1 of 11 in a second, where it gave 0.1 to 2 times the measured one, and it was far too high for a ferromagnetic iodide."}, "notes": ["These values belong to the calculated collinear order, which may well not be the real one, and another order would have others.", "The couplings are from the energies of collinear orders, with the relaxed crystal held. 17 runs were made, in cells of up to 40 atoms. The k-meshes have 12 to 24 points.", "The model leaves out anisotropy, which can hold a collinear order against a small gain.", "The Curie–Weiss temperature is much rougher than an ordering temperature, and can have the wrong sign where couplings compete.", "A coupling's neighbours are the number of such pairs that an atom of its first site has, on average.", "With the same couplings, quantum spins S would have mean-field and Curie–Weiss temperatures (S + 1)/S times as large as these classical ones.", "With a U the couplings and magnons may still be too strong. Classical spins order too low, which can hide that in the temperature.", "The remaining notes are on the crystal's structure and ground state.", "In our tests on five chlorides and bromides, the gap in r²SCAN with a U was up to 1.5 eV too narrow. We have tested no fluoride, whose gap may be several eV too narrow.", "r²SCAN+U can choose the wrong magnetic order, or give one to a crystal that really has none."], "caution": "Some of these results are doubtful; see the notes after them.", "structure": {"origin_choice": 2, "cell": {"a": 5.886, "b": 8.578, "c": 7.207}, "sites": [["K", "4e", 0.25, 0.03, 0.2024], ["In", "2a", 0.25, 0.25, 0.7223], ["Cr", "2b", 0.25, 0.75, 0.8366], ["F", "4e", 0.25, 0.5257, 0.8437], ["F", "4f", 0.516, 0.25, 0.3402], ["F", "4f", 0.5186, 0.25, 0.9673]], "relaxed_in": "r²SCAN+U (U = 1 eV on Cr)", "starting_structure": "a calculated one from the Alexandria database"}, "values": {"curie_temperature_K": null, "mean_field_temperature_K": null, "curie_weiss_temperature_K": 0.083, "model_keeps_the_order": false, "magnon_bandwidth_meV": null, "mean_spins_with_what_they_induce_μB": {"Cr": 3.0}, "chief_couplings": [{"pair": "Cr–Cr", "distance_Å": 5.71, "neighbours": 4, "J_meV": 0.05}, {"pair": "Cr–Cr", "distance_Å": 5.89, "neighbours": 2, "J_meV": 0.02}, {"pair": "Cr–Cr", "distance_Å": 7.11, "neighbours": 4, "J_meV": -0.02}, {"pair": "Cr–Cr", "distance_Å": 7.21, "neighbours": 2, "J_meV": -0.04}, {"pair": "Cr–Cr", "distance_Å": 8.58, "neighbours": 2, "J_meV": 0.02}, {"pair": "Cr–Cr", "distance_Å": 9.3, "neighbours": 4, "J_meV": -0.02}]}, "ground_state": {"method": "r²SCAN+U", "program": "dft", "energy_above_hull_meV_per_atom": 65, "magnetic_order": "ferromagnetic", "kind_of_order_is_decided_in_this_method": false}, "notes_on_the_results": {"notes": ["They are fitted to E = −Σ J e·e over pairs of unit vectors, so a positive J favours parallel spins. There are 6 couplings, out to 9.3 Å, which take in those of longer bonds. The fit misses the energies by 0.00 meV per spin, where those energies span 0.34 meV per spin. One of the orders lies 0.24 meV per spin below the calculated order.", "All of one atom's couplings add up to: Cr +0.02 meV.", "Cooled in UppASD, the model ends in another collinear order, 0.24 meV per spin below this order. That gain is 95.7% of the cooled state's energy. In that state the Cr–Cr pairs at 7.11 Å that are parallel in this order have a mean cosine of −1.00, and the Cr–Cr pairs at 9.30 Å that are parallel in this order have a mean cosine of −1.00.", "In a classical Monte Carlo (UppASD) the cooled state orders at 1.6 K, against 1.9 K in mean field. Since that state isn't the collinear order that was calculated, neither of its temperatures is given as a value.", "The remaining notes are on the crystal's structure and ground state.", "The magnetic order is undecided, since the lowest states are too close to rank with confidence.", "The gap depends on the order: in r²SCAN+U and on the same k-points, another state, with opposed spins and no net moment, has a gap that is 0.23 eV wider."]}, "run_times": {"this_property": ["r²SCAN+U single point, 15 runs (40 atoms, spin-polarised): from 10 s to 39 s (both of those: 16 k-points) on 16 vCPUs, summing to 4.8 min.", "r²SCAN+U single point, 2 runs (20 atoms, 24 k-points, spin-polarised): 28 to 39 s each on 4 vCPUs (Intel Xeon).", "UppASD, classical Heisenberg Monte Carlo temperature scan with the model's ground state (2 spins and 18 couplings per cell, supercells of some thousands of spins): 31 s on 16 vCPUs (AMD EPYC).", "Together these used 89 vCPU-minutes."]}}